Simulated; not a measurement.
{"material": "BaZr₀.₅Ti₀.₅O₃/KNbO₃ on SrSnO₃(001)", "family": "junctions of perovskite oxides", "design": {"substrate": "SrSnO3", "face": "001", "first": "BaZr0.5Ti0.5O3", "second": "KNbO3"}, "junction": "BaZr₀.₅Ti₀.₅O₃/KNbO₃ on SrSnO₃(001)", "structure": "perovskite", "substrate": "SrSnO₃", "face": "(001)", "method": {"program": "dft", "version": "0.2.0 for most permittivities and relaxations of superlattices", "settings": "PAW at 520 eV. Each layer is relaxed in r²SCAN as a strained bulk crystal. Its band edges are those of a dielectric-dependent hybrid, which is PBE0 with its share of exact exchange set once to the inverse of the layer's electronic permittivity in r²SCAN. r²SCAN adds the shifts from a finer k-mesh and from spin–orbit coupling. The potentials at the atoms of an r²SCAN superlattice line up the two layers, whose middles are held while the interfaces relax, and the barriers are the mean of its two interfaces'."}, "check_against_measurements": {"summary": "The barrier for holes was compared with five measured junctions (Schafranek et al., 2011; Treske et al., 2015; Baniecki et al., 2017; Kim et al., 2019; Hoffmann et al., 2026), which are too few for a verdict. Two of the five are photoemission values that their authors think 0.3 and 0.4 eV too small, and two more junctions were left out since laboratories disagree. Its mean error was 0.58 eV in a value, more than the measured values' mean size of 0.34 eV, and 0.43 eV in a change between two junctions, which beats predicting no change (0.73 eV) only through one of the five. Two barriers calculated as 1.1 eV were measured as 0.16 and 0.30 eV, and one calculated as −0.54 eV as 0.15 eV. HSE06, which hadn't been chosen beforehand, did better on the same five, with 0.37 eV in a value and 0.16 eV in a change. The barrier for electrons did worse than predicting no change, with a mean error of 1.2 eV on six junctions, whose values were derived from valence offsets and gaps, or from tunnelling fits that their authors call underestimates (Kim et al., 2017 and 2019; Cho et al., 2021). Alloys and the gaps are unchecked.", "properties": {"barrier for holes": {"bar": "missed, with too few cases, an error in a change of 0.43 eV, against a bar of 0.35 and 0.73 for predicting no change, and an error in a value of 0.58 eV, against a bar of 0.17", "least_change_taken_as_resolved": "0.75 eV"}}, "failed": {"barrier for electrons": "an error in a change of 0.83 eV, against a bar of 0.13 and 0.27 for predicting no change"}}, "warnings": "An alloy is one small ordered cell, the interfaces are undoped, and the atoms don't vibrate. Whether a layer could be grown, or would relax its strain, separate or take another structure, is untested. Each bulk layer keeps a centre of inversion, so a ferroelectric is calculated unpolarised. The superlattice's free planes can polarise. In five junctions with a titanate, barring their moves in the plane changed the r²SCAN line-up by up to 0.05 eV. Relaxed in the DFT code's r²SCAN, eleven alloys' lattice constants lay from 0.1% below to 0.8% above the interpolated ones, so an alloy's strains can be out by that much. Two B cations in equal amounts are in rock-salt order, whose gap may be far from a random alloy's. The layers share an AO plane at one interface and a BO₂ plane at the other, and the barriers are the mean of the two. Those planes leave no charge even where the cations' valences differ, so any electron gas is left out.", "definitions": "The barrier for electrons is the second layer's conduction edge less the first's, and that for holes is the first's valence edge less the second's. Of the four methods, the last is the result, and the only one that the check against measurements speaks of. The substrate only sets the lattice in the plane. Strain is positive under tension, against a lattice that in an alloy is interpolated linearly between calculated ones.", "barriers_from_the_first_layer_into_the_second_eV": {"r²SCAN": {"electrons": -0.864, "holes": -0.082}, "HSE06": {"electrons": -1.026, "holes": -0.112}, "dielectric-dependent hybrid": {"electrons": -1.038, "holes": -0.245}, "that hybrid with spin–orbit coupling": {"electrons": -1.061, "holes": -0.245}}, "calculated_alignment": "straddling (type I)", "layers": [{"material": "BaZr₀.₅Ti₀.₅O₃", "is_an_ordered_model_of_an_alloy": true, "strains_along_the_cell_vectors_in_the_plane_percent": [-1.29, -1.29], "principal_strains_in_the_plane_percent": [-1.29, -1.29], "strain_along_the_growth_percent": 0.67, "mean_bonds_A": {"Zr–O": 2.097, "Ti–O": 1.977}, "mean_B_O_B_angles_degrees": {"in the plane": 180.0, "across the plane": 180.0}, "electronic_permittivity_r2scan": 5.12, "share_of_exact_exchange": 0.195, "orbitals_of_the_edges_r2scan": {"valence": {"O 2p": 1.0}, "conduction": {"O 2p": 0.012, "Zr 4d": 0.321, "Ti 3d": 0.666}}, "gap_eV": {"r²SCAN": 2.813, "HSE06": 3.878, "dielectric-dependent hybrid": 4.117, "that hybrid with spin–orbit coupling": 4.103}, "structure_before_relaxing_A": {"symbols": ["O", "O", "O", "O", "O", "O", "O", "O", "O", "O", "O", "O", "Zr", "Ti", "Ti", "Zr", "Ba", "Ba", "Ba", "Ba"], "cell": [[5.723, 0.0, 0.0], [0.0, 5.723, 0.0], [0.0, 0.0, 8.263301]], "positions": [[1.287675, 1.573825, -0.206598], [4.149175, 1.287675, 0.206598], [1.573825, 4.435325, -0.206598], [4.435325, 4.149175, 0.206598], [0.286129, 0.0, 2.065825], [2.575371, 2.8615, 2.065825], [1.287675, 1.573825, 4.338248], [4.149175, 1.287675, 3.925053], [1.573825, 4.435325, 4.338248], [4.435325, 4.149175, 3.925053], [-0.286129, 0.0, 6.197476], [3.147629, 2.8615, 6.197476], [0.0, 0.0, 0.0], [2.8615, 2.8615, 0.0], [0.0, 0.0, 4.13165], [2.8615, 2.8615, 4.13165], [2.8615, 0.0, 2.065825], [0.0, 2.8615, 2.065825], [2.8615, 0.0, 6.197476], [0.0, 2.8615, 6.197476]]}, "structure_after_relaxing_A": {"symbols": ["O", "O", "O", "O", "O", "O", "O", "O", "O", "O", "O", "O", "Zr", "Ti", "Ti", "Zr", "Ba", "Ba", "Ba", "Ba"], "cell": [[5.723, 0.0, 0.0], [0.0, 5.723, 0.0], [-0.001187, 0.0, 8.253581]], "positions": [[1.473324, 1.474572, 8.252907], [4.248406, 1.474498, 0.000672], [1.473407, 4.248502, 8.252909], [4.248488, 4.248428, 0.000674], [0.000568, 9e-05, 2.119189], [2.860338, 2.86159, 2.007601], [1.386312, 1.387002, 4.127462], [4.335418, 1.386928, 4.126116], [1.386394, 4.336072, 4.127464], [4.335501, 4.335998, 4.126118], [5.721244, -9e-05, 6.134392], [2.861475, 2.86141, 6.245979], [-0.0, 0.0, 0.0], [2.8615, 2.8615, 0.0], [-0.000594, 0.0, 4.12679], [2.860906, 2.8615, 4.12679], [2.861244, -4.3e-05, 2.063381], [-0.000338, 2.861457, 2.06341], [2.860569, 4.3e-05, 6.1902], [-0.00085, 2.861543, 6.190171]]}}, {"material": "KNbO₃", "is_an_ordered_model_of_an_alloy": false, "strains_along_the_cell_vectors_in_the_plane_percent": [1.26, 1.26], "principal_strains_in_the_plane_percent": [1.26, 1.26], "strain_along_the_growth_percent": -0.46, "mean_bonds_A": {"Nb–O": 2.012}, "mean_B_O_B_angles_degrees": {"in the plane": 180.0, "across the plane": 180.0}, "electronic_permittivity_r2scan": 5.8, "share_of_exact_exchange": 0.172, "orbitals_of_the_edges_r2scan": {"valence": {"O 2p": 1.0}, "conduction": {"Nb 4d": 1.0}}, "gap_eV": {"r²SCAN": 1.868, "HSE06": 2.74, "dielectric-dependent hybrid": 2.834, "that hybrid with spin–orbit coupling": 2.796}, "structure_before_relaxing_A": {"symbols": ["O", "O", "O", "O", "O", "O", "O", "O", "O", "O", "O", "O", "Nb", "Nb", "Nb", "Nb", "K", "K", "K", "K"], "cell": [[5.723, 0.0, 0.0], [0.0, 5.723, 0.0], [0.0, 0.0, 7.932362]], "positions": [[1.287675, 1.573825, -0.198337], [4.149175, 1.287675, 0.198337], [1.573825, 4.435325, -0.198337], [4.435325, 4.149175, 0.198337], [0.286109, 0.0, 1.98309], [2.575391, 2.8615, 1.98309], [1.287675, 1.573825, 4.164518], [4.149175, 1.287675, 3.767844], [1.573825, 4.435325, 4.164518], [4.435325, 4.149175, 3.767844], [-0.286109, 0.0, 5.949271], [3.147609, 2.8615, 5.949271], [0.0, 0.0, 0.0], [2.8615, 2.8615, 0.0], [0.0, 0.0, 3.966181], [2.8615, 2.8615, 3.966181], [2.8615, 0.0, 1.98309], [0.0, 2.8615, 1.98309], [2.8615, 0.0, 5.949271], [0.0, 2.8615, 5.949271]]}, "structure_after_relaxing_A": {"symbols": ["O", "O", "O", "O", "O", "O", "O", "O", "O", "O", "O", "O", "Nb", "Nb", "Nb", "Nb", "K", "K", "K", "K"], "cell": [[5.723, 0.0, 0.0], [0.0, 5.723, 0.0], [0.0, 0.0, 7.955222]], "positions": [[1.430744, 1.430753, 7.954937], [4.292244, 1.430747, 0.000285], [1.430756, 4.292253, 7.954937], [4.292256, 4.292247, 0.000285], [0.000413, -2e-06, 1.988806], [2.861087, 2.861498, 1.988806], [1.430744, 1.430753, 3.977896], [4.292244, 1.430747, 3.977326], [1.430756, 4.292253, 3.977896], [4.292256, 4.292247, 3.977326], [5.722587, 2e-06, 5.966417], [2.861913, 2.861502, 5.966417], [0.0, 0.0, 0.0], [2.8615, 2.8615, 0.0], [0.0, 0.0, 3.977611], [2.8615, 2.8615, 3.977611], [2.861495, -1e-06, 1.988806], [5e-06, 2.861499, 1.988806], [2.861505, 1e-06, 5.966417], [-5e-06, 2.861501, 5.966417]]}}], "superlattice": {"thicknesses_A": {"BaZr₀.₅Ti₀.₅O₃": 22.7, "KNbO₃": 25.9}, "atoms_held": [1, 3, 6, 8, 11, 14, 17, 20, 23, 26, 29, 31, 34, 36, 39, 42, 45, 48, 51, 53, 56, 59, 63, 66, 70, 73, 76, 79, 82, 85, 89, 92, 95, 98, 102, 105, 108, 111, 115, 118], "structure_before_relaxing_A": {"symbols": ["O", "O", "O", "O", "O", "O", "O", "O", "O", "O", "O", "O", "O", "O", "O", "O", "O", "O", "O", "O", "O", "O", "O", "O", "O", "O", "O", "O", "O", "O", "O", "O", "O", "Zr", "Zr", "Zr", "Ti", "Ti", "Ti", "Ti", "Ti", "Zr", "Zr", "Zr", "Ba", "Ba", "Ba", "Ba", "Ba", "Ba", "Ba", "Ba", "Ba", "Ba", "Ba", "O", "O", "O", "O", "O", "O", "O", "O", "O", "O", "O", "O", "O", "O", "O", "O", "O", "O", "O", "O", "O", "O", "O", "O", "O", "O", "O", "O", "O", "O", "O", "O", "O", "O", "O", "O", "O", "O", "O", "Nb", "Nb", "Nb", "Nb", "Nb", "Nb", "Nb", "Nb", "Nb", "Nb", "Nb", "Nb", "Nb", "K", "K", "K", "K", "K", "K", "K", "K", "K", "K", "K", "K", "K"], "cell": [[5.723, 0.0, 0.0], [0.0, 5.723, 0.0], [-0.003264, 0.0, 48.551819]], "positions": [[1.471247, 1.474572, 48.551145], [1.473324, 1.474572, 8.252907], [1.472137, 1.474572, 16.506488], [4.247219, 1.474498, 8.254253], [4.246032, 1.474498, 16.507834], [1.47133, 4.248502, 48.551147], [1.473407, 4.248502, 8.252909], [1.47222, 4.248502, 16.50649], [4.247301, 4.248428, 8.254255], [4.246114, 4.248428, 16.507836], [0.000568, 9e-05, 2.119189], [-0.000619, 9e-05, 10.37277], [5.721194, 9e-05, 18.626351], [2.860338, 2.86159, 2.007601], [2.859151, 2.86159, 10.261182], [2.857964, 2.86159, 18.514763], [1.386312, 1.387002, 4.127462], [1.385125, 1.387002, 12.381043], [1.383938, 1.387002, 20.634624], [4.335418, 1.386928, 4.126116], [4.334231, 1.386928, 12.379697], [4.333044, 1.386928, 20.633278], [1.386394, 4.336072, 4.127464], [1.385207, 4.336072, 12.381045], [1.38402, 4.336072, 20.634626], [4.335501, 4.335998, 4.126118], [4.334314, 4.335998, 12.379699], [4.333127, 4.335998, 20.63328], [5.721244, 5.72291, 6.134392], [5.720057, 5.72291, 14.387973], [2.861475, 2.86141, 6.245979], [2.860288, 2.86141, 14.49956], [2.859101, 2.86141, 22.753141], [0.0, 0.0, 0.0], [5.721813, 0.0, 8.253581], [5.720626, 0.0, 16.507162], [2.860313, 2.8615, 8.253581], [2.859126, 2.8615, 16.507162], [5.722406, 0.0, 4.12679], [5.721219, 0.0, 12.380371], [5.720032, 0.0, 20.633952], [2.860906, 2.8615, 4.12679], [2.859719, 2.8615, 12.380371], [2.858532, 2.8615, 20.633952], [2.861244, 5.722957, 2.063381], [2.860057, 5.722957, 10.316962], [2.85887, 5.722957, 18.570543], [5.722662, 2.861457, 2.06341], [5.721475, 2.861457, 10.316991], [5.720288, 2.861457, 18.570572], [2.860569, 4.3e-05, 6.1902], [2.859382, 4.3e-05, 14.443781], [5.72215, 2.861543, 6.190171], [5.720963, 2.861543, 14.443752], [5.719776, 2.861543, 22.697333], [1.42748, 1.430753, 24.685868], [1.42748, 1.430753, 32.64109], [1.42748, 1.430753, 40.596312], [4.28898, 1.430747, 24.686438], [4.28898, 1.430747, 32.64166], [4.28898, 1.430747, 40.596882], [4.292244, 1.430747, 0.000285], [1.427492, 4.292253, 24.685868], [1.427492, 4.292253, 32.64109], [1.427492, 4.292253, 40.596312], [4.288992, 4.292247, 24.686438], [4.288992, 4.292247, 32.64166], [4.288992, 4.292247, 40.596882], [4.292256, 4.292247, 0.000285], [5.720149, 5.722998, 26.674959], [5.720149, 5.722998, 34.630181], [-0.002851, 5.722998, 42.585403], [2.857823, 2.861498, 26.674959], [2.857823, 2.861498, 34.630181], [2.857823, 2.861498, 42.585403], [1.42748, 1.430753, 28.664049], [1.42748, 1.430753, 36.619271], [1.42748, 1.430753, 44.574493], [4.28898, 1.430747, 28.663479], [4.28898, 1.430747, 36.618701], [4.28898, 1.430747, 44.573923], [1.427492, 4.292253, 28.664049], [1.427492, 4.292253, 36.619271], [1.427492, 4.292253, 44.574493], [4.288992, 4.292247, 28.663479], [4.288992, 4.292247, 36.618701], [4.288992, 4.292247, 44.573923], [5.719323, 2e-06, 22.697348], [5.719323, 2e-06, 30.65257], [5.719323, 2e-06, 38.607792], [5.719323, 2e-06, 46.563014], [2.858649, 2.861502, 30.65257], [2.858649, 2.861502, 38.607792], [2.858649, 2.861502, 46.563014], [5.719736, 0.0, 24.686153], [5.719736, 0.0, 32.641375], [5.719736, 0.0, 40.596597], [2.858236, 2.8615, 24.686153], [2.858236, 2.8615, 32.641375], [2.858236, 2.8615, 40.596597], [2.8615, 2.8615, -0.0], [5.719736, 0.0, 28.663764], [5.719736, 0.0, 36.618986], [5.719736, 0.0, 44.574208], [2.858236, 2.8615, 28.663764], [2.858236, 2.8615, 36.618986], [2.858236, 2.8615, 44.574208], [2.858231, 5.722999, 26.674959], [2.858231, 5.722999, 34.630181], [2.858231, 5.722999, 42.585403], [5.719741, 2.861499, 26.674959], [5.719741, 2.861499, 34.630181], [5.719741, 2.861499, 42.585403], [2.858241, 1e-06, 22.697348], [2.858241, 1e-06, 30.65257], [2.858241, 1e-06, 38.607792], [2.858241, 1e-06, 46.563014], [5.719731, 2.861501, 30.65257], [5.719731, 2.861501, 38.607792], [5.719731, 2.861501, 46.563014]]}, "structure_after_relaxing_A": {"symbols": ["O", "O", "O", "O", "O", "O", "O", "O", "O", "O", "O", "O", "O", "O", "O", "O", "O", "O", "O", "O", "O", "O", "O", "O", "O", "O", "O", "O", "O", "O", "O", "O", "O", "Zr", "Zr", "Zr", "Ti", "Ti", "Ti", "Ti", "Ti", "Zr", "Zr", "Zr", "Ba", "Ba", "Ba", "Ba", "Ba", "Ba", "Ba", "Ba", "Ba", "Ba", "Ba", "O", "O", "O", "O", "O", "O", "O", "O", "O", "O", "O", "O", "O", "O", "O", "O", "O", "O", "O", "O", "O", "O", "O", "O", "O", "O", "O", "O", "O", "O", "O", "O", "O", "O", "O", "O", "O", "O", "O", "Nb", "Nb", "Nb", "Nb", "Nb", "Nb", "Nb", "Nb", "Nb", "Nb", "Nb", "Nb", "Nb", "K", "K", "K", "K", "K", "K", "K", "K", "K", "K", "K", "K", "K"], "cell": [[5.723, 0.0, 0.0], [0.0, 5.723, 0.0], [-0.003264, 0.0, 48.551819]], "positions": [[1.461656, 1.470955, 48.651344], [1.473324, 1.474572, 8.252907], [1.469216, 1.472859, 16.502454], [4.247219, 1.474498, 8.254253], [4.245208, 1.472596, 16.504211], [1.461739, 4.252119, 48.651346], [1.473407, 4.248502, 8.252909], [1.469299, 4.250215, 16.502456], [4.247301, 4.248428, 8.254255], [4.24529, 4.25033, 16.504213], [-0.002809, 9e-05, 2.153251], [-0.000619, 9e-05, 10.37277], [5.717891, 9e-05, 18.625188], [2.859865, 2.86159, 2.056322], [2.859151, 2.86159, 10.261182], [2.854683, 2.86159, 18.505527], [1.38444, 1.387619, 4.156381], [1.385125, 1.387002, 12.381043], [1.357788, 1.399162, 20.607988], [4.33259, 1.387232, 4.156678], [4.334231, 1.386928, 12.379697], [4.342058, 1.394007, 20.606525], [1.384522, 4.335455, 4.156383], [1.385207, 4.336072, 12.381045], [1.35787, 4.323912, 20.60799], [4.332673, 4.335694, 4.15668], [4.334314, 4.335998, 12.379699], [4.342141, 4.328919, 20.606527], [5.720739, 5.72291, 6.150541], [5.720057, 5.72291, 14.387973], [2.859943, 2.86141, 6.266136], [2.860288, 2.86141, 14.49956], [2.881505, 2.86141, 22.743712], [-0.010874, 0.0, 0.010327], [5.721813, 0.0, 8.253581], [5.719874, 0.0, 16.487293], [2.860313, 2.8615, 8.253581], [2.858086, 2.8615, 16.507115], [5.720463, 0.0, 4.141443], [5.721219, 0.0, 12.380371], [5.714206, 0.0, 20.565683], [2.859024, 2.8615, 4.159787], [2.859719, 2.8615, 12.380371], [2.849587, 2.8615, 20.622185], [2.856899, 5.722957, 2.116105], [2.860057, 5.722957, 10.316962], [2.857064, 5.722957, 18.587808], [5.718431, 2.861457, 2.115992], [5.721475, 2.861457, 10.316991], [5.716302, 2.861457, 18.560612], [2.859795, 4.3e-05, 6.206782], [2.859382, 4.3e-05, 14.443781], [5.721177, 2.861543, 6.206772], [5.720963, 2.861543, 14.443752], [5.684114, 2.861543, 22.603365], [1.450821, 1.452209, 24.686167], [1.42748, 1.430753, 32.64109], [1.391972, 1.420633, 40.588886], [4.335617, 1.437801, 24.686745], [4.28898, 1.430747, 32.64166], [4.248624, 1.445405, 40.590572], [4.248655, 1.468482, 0.096456], [1.450833, 4.270797, 24.686167], [1.427492, 4.292253, 32.64109], [1.391984, 4.302373, 40.588886], [4.335629, 4.285193, 24.686745], [4.288992, 4.292247, 32.64166], [4.248636, 4.277589, 40.590572], [4.248667, 4.254512, 0.096456], [5.716475, 5.722998, 26.691926], [5.720149, 5.722998, 34.630181], [-0.004266, 5.722998, 42.562804], [2.860559, 2.861498, 26.685008], [2.857823, 2.861498, 34.630181], [2.851412, 2.861498, 42.575052], [1.39988, 1.417878, 28.673102], [1.42748, 1.430753, 36.619271], [1.45621, 1.450283, 44.551917], [4.255991, 1.447575, 28.675718], [4.28898, 1.430747, 36.618701], [4.306807, 1.421364, 44.553647], [1.399892, 4.305128, 28.673102], [1.427492, 4.292253, 36.619271], [1.456222, 4.272723, 44.551917], [4.256003, 4.275419, 28.675718], [4.288992, 4.292247, 36.618701], [4.306819, 4.30163, 44.553647], [5.732602, 2e-06, 22.732067], [5.701417, 2e-06, 30.662377], [5.719323, 2e-06, 38.607792], [5.751931, 2e-06, 46.49258], [2.839005, 2.861502, 30.659932], [2.858649, 2.861502, 38.607792], [2.868751, 2.861502, 46.563182], [5.58558, 0.0, 24.649992], [5.719736, 0.0, 32.641375], [5.876716, 0.0, 40.597465], [2.727025, 2.8615, 24.716504], [2.858236, 2.8615, 32.641375], [3.010988, 2.8615, 40.575943], [2.851234, 2.8615, -0.045146], [5.886013, 0.0, 28.653133], [5.719736, 0.0, 36.618986], [5.545573, 0.0, 44.568157], [3.021568, 2.8615, 28.685555], [2.858236, 2.8615, 36.618986], [2.692451, 2.8615, 44.52508], [2.874066, 5.722999, 26.685972], [2.858231, 5.722999, 34.630181], [2.853443, 5.722999, 42.567215], [5.730358, 2.861499, 26.705078], [5.719741, 2.861499, 34.630181], [5.710454, 2.861499, 42.566765], [2.815714, 1e-06, 22.613627], [2.898271, 1e-06, 30.67453], [2.858241, 1e-06, 38.607792], [2.802822, 1e-06, 46.541825], [5.761676, 2.861501, 30.675061], [5.719731, 2.861501, 38.607792], [5.671195, 2.861501, 46.539971]]}}, "run_times": ["r²SCAN relaxation of a strained layer in the DFT code, 4 runs (20 atoms): 36 to 76 s each on 16 vCPUs (AMD EPYC, Intel Xeon).", "r²SCAN bands and permittivity of a strained layer in the DFT code, 2 runs (20 atoms): 100 to 104 s each on 16 vCPUs (Intel Xeon).", "r²SCAN, HSE06, dielectric-dependent hybrid and spin–orbit levels of a strained layer in the DFT code, 2 runs (20 atoms): 164 to 293 s each on 16 vCPUs (Intel Xeon).", "r²SCAN relaxation of the superlattice (120 atoms): 439 s on 16 vCPUs (Intel Xeon)."]}